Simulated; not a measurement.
{"formula": "K2SbF5", "space_group": "Cmcm", "property": "lattice thermal conductivity", "of": {"temperature_K": 300}, "method": {"name": "harmonic phonons by finite displacements in r²SCAN", "program": "Our DFT code for the forces and phonopy 4.13 for the interpolation, with our own scripts for the force constants and sums", "known_error": "In our tests of r²SCAN, 11 of 136 crystals with a measured structure had an imaginary mode, and in 7 crystals whose lowest mode was at 20i to 73i cm⁻¹, VASP's lay within 9 cm⁻¹ of it."}, "notes": ["Wavevectors q are in the reciprocal axes of the conventional cell. After ≡ comes the shortest equivalent one.", "The values leave out spin–orbit coupling.", "The remaining notes are on the crystal's structure and ground state.", "The gap of a halide in r²SCAN is typically 25 to 35% too narrow, by our tests."], "caution": "Some of these results are doubtful; see the notes after them.", "values": {"conductivity_W_per_m_K": null}, "structure": {"cell": {"a": 6.225, "b": 13.275, "c": 6.55}, "sites": [["K", "4c", 0, 0.0612, 0.25], ["K", "4c", 0, 0.7441, 0.25], ["Sb", "4c", 0, 0.411, 0.25], ["F", "4c", 0, 0.2635, 0.25], ["F", "16h", 0.238, 0.381, 0.0337]], "relaxed_in": "r²SCAN", "starting_structure": "a measured one from the Crystallography Open Database"}, "ground_state": {"method": "r²SCAN", "program": "our DFT code", "energy_above_hull_meV_per_atom": 0, "magnetic_order": "none"}, "notes_on_the_results": {"notes": ["No conductivity was calculated, since the Boltzmann equation needs every phonon to be real.", "There are imaginary modes at 3 of the 6 wavevectors that were calculated. The lowest calculated mode is 40i cm⁻¹ at the zone-boundary point q = (1, 0, 0) ≡ (0, 1, 0). It has 74% of its kinetic energy on F and 23% on K. F moves furthest. So the crystal would distort at 0 K, unless zero-point motion prevents it. Heat can make such a structure stable, which harmonic phonons can't show."]}, "run_times": {"this_property": ["Our DFT code, r²SCAN single point, 15 runs (16 atoms, 48 k-points): 15 to 28 s each on 4 vCPUs, summing to 5.6 min.", "Our DFT code, r²SCAN single point, 47 runs (32 atoms, 24 k-points): 9 to 17 s each on 16 vCPUs (AMD EPYC), summing to 10 min.", "Our DFT code, r²SCAN DFPT permittivity and Born charges with their ground state (16 atoms, 36 k-points, further k-points of its own for the field's response): 14 s on 16 vCPUs (AMD EPYC).", "phonopy, phonon spectrum and thermal properties from given force constants (16 atoms): 4 s on 4 vCPUs (AMD EPYC).", "phonopy, phonon density of states from given force constants (16 atoms): 2 s on 4 vCPUs (AMD EPYC).", "Together these used 3.2 vCPU-hours."]}}